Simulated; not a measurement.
{"material": "amorphous SiO₂/largely crystalline HfO₂ with an oxide layer of Bi", "family": "dipole layers between amorphous silica and largely crystalline hafnia", "design": {"dopant": "Bi", "codopant": null, "share": 50}, "added_cations_1e14_per_cm2": {"Bi": 7.26}, "method": "Learned potentials made this structure. NEP89 quenched the two films, and PET-MAD relaxed them, and then, with every mass set to 25 u, melted the middle of the stack at 5000 K, held it at 3200 K for 4.5 ps, cooled it to 1400 K in 9 ps and then to 100 K, and relaxed it. r²SCAN at 500 eV (PAW, Γ point, dipole correction) then relaxed it for up to 12 steps, towards 0.12 eV/Å. Atoms tagged 0 stayed where the potentials put them, and those tagged 2 moved as one body. The undoped stacks' and crystalline oxides' values were calculated beforehand in the DFT code, with the same PAW files. A threshold shift is the vacuum step of a blank, which is the same stack with a layer of HfO₂, less this stack's.", "check_against_measurements": "This method missed its check: for six elements, differences between mean shifts were 0.32 V off, where 0.25 was allowed and predicting no change gives 0.44. That supports a large change's direction, and not its size. The other quantities are unchecked. No measured shift was compared for Bi.", "limits": "There is no silicon channel, gate metal or fixed charge, and the layer was put at the interface by hand. The potentials have no explicit long-range electrostatics. PET-MAD's energies favour large dipoles more than r²SCAN's do, so it probably exaggerates differences between layers. The slab's free faces can set its gap. The melt's height is fixed by an assumed volume for each oxide, which the added thickness mostly repeats.", "note": "This is one small glass. Its step scatters from glass to glass by 0.6 to 1.2 V, depending on the layer, so only the mean of many is a prediction. A state's shares are as the DFT code divides it among the atoms, and another division would give other shares.", "zero_of_the_shifts": "The blank only adds HfO₂ to HfO₂, which should shift nothing, yet its vacuum step lies 0.26 ± 0.05 V from that of the stack with no layer, for an unknown cause. So the zero of these shifts is unsure by about that much, and those from the blank were mostly more negative than the measured ones.", "threshold_shift_of_all_cells_V": {"mean": -0.673, "standard_error": 0.064, "cells": 128, "mean_from_the_stack_with_no_layer": -0.408}, "r2SCAN": {"vacuum_step_hafnia_less_silica_eV": -0.813, "slab_gap_eV": 3.406, "highest_filled_state_shares": {"Si": 0.0, "O": 0.95, "Hf": 0.05, "Bi": 0.0}, "lowest_empty_state_shares": {"Si": 0.02, "O": 0.42, "Hf": 0.01, "Bi": 0.55}, "threshold_shift_V": -0.97, "largest_force_left_eV_per_angstrom": 0.087, "dopants": {"Bi": {"effective_coordination_number": 3.34, "oxygen_bond_angstrom": 2.139, "share_of_its_oxygens_on_Si": 0.52, "share_of_its_oxygens_on_Hf": 0.38}}, "Si_O_Si_bridges": 42, "oxygens_on_one_Si": 12, "O_O_bonds": 0}, "structure_from_the_learned_potentials": {"cell_angstrom": [10.5, 10.5, 30.0], "elements": "Si Si Si O O Si O Si O O O O O Si O Si O Si O O O Si O O Si O O O O O Si Si Si O Si Si O Si O O O O Si O Si O O O O O Si Si O O O Si Si O O O Si O O Si O O O O O O O O O O Hf O Hf Hf Hf O O Hf O O O O O O Hf Hf O Hf Hf O O Hf Hf O O Hf Hf Hf O O O Hf O Hf O Hf Hf O O O O O Hf O O Hf O O O O O O O O O O Hf O O O O O Hf O O Hf O O O Hf O Bi O O O O O O Bi Bi Bi O Bi Bi O Bi O O O Bi", "tags": "01111111100001010101110111110010001100111110011111000000000100001001011121112222112112211221212212122121211122121112112211112121121122212122222111111111111111111111", "positions_angstrom": [[6.223, 4.49, 6.673], [5.936, 4.584, 9.628], [8.702, 4.839, 10.964], [0.057, 3.392, 14.313], [6.047, 5.287, 13.169], [0.728, 5.844, 10.839], [1.056, 4.879, 9.561], [9.744, 8.909, 17.233], [9.622, 6.173, 10.755], [4.187, 0.811, 6.022], [7.568, 8.087, 6.124], [6.368, 3.982, 8.201], [7.666, 4.291, 5.925], [9.005, 6.182, 15.678], [9.73, 7.758, 7.605], [4.637, 0.804, 12.205], [4.166, 2.169, 8.216], [6.092, 8.807, 11.903], [9.373, 4.705, 7.859], [8.842, 4.44, 12.536], [0.85, 1.312, 11.522], [1.805, 0.192, 12.171], [4.89, 8.663, 6.477], [8.37, 9.82, 17.155], [6.319, 6.672, 13.957], [7.244, 5.129, 10.426], [5.245, 7.743, 11.049], [6.854, 9.721, 10.858], [3.679, 10.112, 8.316], [10.27, 10.38, 7.333], [7.412, 0.009, 9.534], [9.988, 9.17, 8.347], [6.169, 7.696, 6.933], [6.127, 0.39, 8.498], [5.024, 7.41, 9.485], [10.233, 4.652, 13.406], [9.416, 6.224, 5.576], [9.2, 7.764, 6.07], [9.456, 3.595, 10.177], [0.899, 5.095, 12.307], [2.409, 9.622, 11.079], [1.552, 7.206, 10.822], [2.125, 8.485, 9.964], [8.571, 9.499, 9.024], [10.389, 3.931, 8.872], [4.938, 5.817, 9.339], [8.102, 1.354, 10.06], [5.169, 3.598, 10.634], [3.472, 7.883, 9.236], [6.914, 7.889, 12.977], [9.216, 4.729, 6.229], [3.746, 9.859, 6.696], [6.428, 7.874, 8.556], [5.076, 3.48, 6.067], [2.205, 9.547, 6.155], [0.645, 10.102, 6.0], [0.906, 2.618, 6.33], [0.977, 9.071, 8.967], [0.717, 1.18, 5.528], [8.936, 10.474, 14.329], [3.995, 2.358, 6.596], [5.842, 6.102, 6.635], [2.51, 2.918, 6.204], [4.596, 0.791, 8.979], [4.54, 0.856, 10.58], [0.59, 2.769, 7.95], [10.373, 3.712, 5.653], [3.125, 0.99, 12.757], [10.183, 8.895, 5.304], [9.545, 7.58, 16.344], [5.186, 9.866, 12.752], [10.007, 5.931, 14.415], [9.776, 4.68, 22.873], [6.276, 0.825, 19.014], [8.056, 4.774, 19.313], [2.116, 7.492, 15.866], [1.027, 0.545, 23.166], [6.276, 8.453, 24.263], [2.772, 3.207, 24.266], [6.276, 9.927, 22.874], [1.023, 3.323, 20.675], [9.79, 2.201, 20.538], [6.276, 1.955, 22.681], [1.06, 0.822, 21.012], [4.526, 8.578, 20.742], [4.524, 1.91, 24.638], [1.026, 1.915, 24.639], [4.512, 0.797, 20.945], [6.255, 2.236, 20.515], [9.776, 3.209, 24.266], [2.777, 9.93, 22.88], [9.775, 7.371, 20.588], [6.273, 3.205, 24.265], [2.695, 8.863, 19.051], [1.026, 7.163, 24.639], [9.779, 8.458, 24.268], [4.481, 9.991, 19.264], [2.776, 1.957, 22.68], [6.28, 8.835, 18.981], [4.526, 0.543, 23.165], [4.524, 5.792, 23.159], [7.942, 10.11, 19.366], [6.279, 7.203, 22.676], [4.605, 6.056, 20.973], [8.022, 1.91, 24.637], [1.068, 10.088, 19.378], [6.409, 6.188, 18.978], [2.818, 2.226, 20.504], [8.027, 7.16, 24.632], [1.025, 5.796, 23.163], [6.3, 7.461, 20.57], [1.022, 4.357, 24.692], [0.995, 6.074, 21.036], [8.063, 8.605, 20.757], [4.546, 3.34, 20.81], [4.524, 4.351, 24.687], [1.085, 4.83, 19.247], [0.931, 8.617, 20.79], [9.782, 1.959, 22.682], [2.777, 8.456, 24.266], [4.411, 5.728, 17.264], [6.277, 3.686, 18.99], [9.781, 6.007, 19.126], [8.059, 3.348, 20.76], [8.024, 4.353, 24.688], [8.008, 6.036, 21.003], [9.778, 9.93, 22.879], [9.76, 8.676, 18.85], [2.882, 3.622, 18.971], [6.275, 4.677, 22.874], [2.722, 7.489, 20.585], [9.764, 0.732, 19.133], [4.527, 7.158, 24.632], [2.775, 7.207, 22.679], [9.787, 7.209, 22.68], [8.086, 2.236, 16.152], [8.025, 5.792, 23.161], [7.984, 0.834, 21.01], [2.773, 4.679, 22.877], [8.026, 0.542, 23.166], [4.528, 9.6, 24.69], [8.025, 9.602, 24.691], [1.028, 9.605, 24.696], [4.524, 4.833, 19.307], [2.721, 6.107, 19.189], [2.597, 9.444, 15.921], [2.742, 0.829, 18.989], [4.417, 9.258, 17.125], [5.06, 7.191, 14.817], [1.186, 4.875, 17.162], [9.496, 9.77, 11.649], [5.508, 2.013, 12.865], [2.73, 5.525, 15.935], [10.01, 3.075, 16.502], [9.244, 1.351, 11.865], [0.655, 9.727, 17.068], [7.361, 0.468, 15.574], [5.712, 7.449, 16.968], [1.238, 9.871, 13.479], [4.583, 3.9, 12.567], [7.531, 6.526, 15.068], [8.842, 4.927, 16.67], [9.727, 3.501, 18.85], [9.866, 8.823, 13.385]]}, "structure_after_r2SCAN": {"cell_angstrom": [10.5, 10.5, 30.0], "elements": "Si Si Si O O Si O Si O O O O O Si O Si O Si O O O Si O O Si O O O O O Si Si Si O Si Si O Si O O O O Si O Si O O O O O Si Si O O O Si Si O O O Si O O Si O O O O O O O O O O Hf O Hf Hf Hf O O Hf O O O O O O Hf Hf O Hf Hf O O Hf Hf O O Hf Hf Hf O O O Hf O Hf O Hf Hf O O O O O Hf O O Hf O O O O O O O O O O Hf O O O O O Hf O O Hf O O O Hf O Bi O O O O O O Bi Bi Bi O Bi Bi O Bi O O O Bi", "tags": "01111111100001010101110111110010001100111110011111000000000100001001011121112222112112211221212212122121211122121112112211112121121122212122222111111111111111111111", "positions_angstrom": [[6.223, 4.49, 6.673], [5.966, 4.586, 9.631], [8.726, 4.84, 10.962], [0.153, 3.323, 14.215], [6.106, 5.269, 13.02], [0.757, 5.829, 10.809], [1.067, 4.882, 9.517], [9.733, 8.868, 17.087], [9.653, 6.171, 10.754], [4.187, 0.811, 6.022], [7.568, 8.087, 6.124], [6.368, 3.982, 8.201], [7.666, 4.291, 5.925], [9.023, 6.122, 15.57], [9.73, 7.758, 7.605], [4.594, 0.811, 12.208], [4.166, 2.169, 8.216], [6.082, 8.852, 11.872], [9.373, 4.705, 7.859], [8.876, 4.426, 12.523], [0.835, 1.257, 11.442], [1.774, 0.142, 12.122], [4.89, 8.663, 6.477], [8.363, 9.781, 16.994], [6.355, 6.646, 13.824], [7.281, 5.145, 10.4], [5.187, 7.832, 11.014], [6.857, 9.786, 10.855], [3.679, 10.112, 8.316], [10.27, 10.38, 7.333], [7.421, 0.031, 9.514], [9.988, 9.17, 8.347], [6.169, 7.696, 6.933], [6.127, 0.39, 8.498], [5.015, 7.415, 9.468], [10.298, 4.597, 13.348], [9.416, 6.224, 5.576], [9.2, 7.764, 6.07], [9.476, 3.597, 10.177], [0.953, 5.048, 12.247], [2.437, 9.588, 11.05], [1.59, 7.181, 10.796], [2.138, 8.464, 9.933], [8.571, 9.499, 9.024], [10.389, 3.931, 8.872], [4.954, 5.817, 9.388], [8.132, 1.377, 9.999], [5.223, 3.562, 10.614], [3.462, 7.855, 9.165], [6.937, 7.888, 12.872], [9.216, 4.729, 6.229], [3.746, 9.859, 6.696], [6.428, 7.874, 8.556], [5.076, 3.48, 6.067], [2.205, 9.547, 6.155], [0.645, 10.102, 6.0], [0.906, 2.618, 6.33], [0.977, 9.071, 8.967], [0.717, 1.18, 5.528], [8.786, 10.403, 14.148], [3.995, 2.358, 6.596], [5.842, 6.102, 6.635], [2.51, 2.918, 6.204], [4.596, 0.791, 8.979], [4.515, 0.86, 10.58], [0.59, 2.769, 7.95], [10.373, 3.712, 5.653], [3.076, 0.933, 12.756], [10.183, 8.895, 5.304], [9.532, 7.526, 16.23], [5.2, 9.895, 12.763], [10.084, 5.867, 14.361], [9.771, 4.632, 22.701], [6.278, 0.766, 18.838], [8.049, 4.717, 19.145], [2.126, 7.411, 15.737], [1.022, 0.497, 22.994], [6.271, 8.406, 24.091], [2.767, 3.159, 24.094], [6.271, 9.88, 22.702], [1.018, 3.277, 20.506], [9.787, 2.142, 20.369], [6.271, 1.907, 22.509], [1.064, 0.775, 20.834], [4.522, 8.528, 20.579], [4.519, 1.862, 24.466], [1.021, 1.868, 24.466], [4.509, 0.749, 20.769], [6.252, 2.179, 20.341], [9.771, 3.161, 24.094], [2.772, 9.882, 22.708], [9.768, 7.32, 20.423], [6.268, 3.158, 24.093], [2.695, 8.802, 18.882], [1.021, 7.116, 24.467], [9.774, 8.41, 24.095], [4.481, 9.932, 19.102], [2.771, 1.91, 22.508], [6.278, 8.77, 18.817], [4.521, 0.496, 22.993], [4.519, 5.744, 22.987], [7.939, 10.043, 19.213], [6.274, 7.156, 22.504], [4.599, 6.005, 20.798], [8.017, 1.863, 24.465], [1.071, 10.032, 19.208], [6.398, 6.129, 18.803], [2.81, 2.167, 20.328], [8.022, 7.113, 24.46], [1.02, 5.749, 22.991], [6.294, 7.401, 20.405], [1.017, 4.31, 24.52], [0.997, 6.029, 20.86], [8.057, 8.55, 20.604], [4.539, 3.287, 20.635], [4.52, 4.304, 24.515], [1.084, 4.782, 19.094], [0.921, 8.568, 20.618], [9.777, 1.912, 22.51], [2.772, 8.408, 24.093], [4.409, 5.635, 17.084], [6.273, 3.616, 18.817], [9.777, 5.952, 18.967], [8.056, 3.294, 20.592], [8.019, 4.305, 24.516], [7.996, 5.984, 20.828], [9.773, 9.882, 22.707], [9.738, 8.627, 18.696], [2.876, 3.559, 18.793], [6.27, 4.629, 22.701], [2.718, 7.434, 20.414], [9.764, 0.678, 18.964], [4.522, 7.111, 24.46], [2.77, 7.159, 22.507], [9.782, 7.162, 22.508], [8.092, 2.218, 15.936], [8.02, 5.744, 22.989], [7.983, 0.783, 20.836], [2.768, 4.632, 22.705], [8.021, 0.494, 22.994], [4.523, 9.552, 24.518], [8.02, 9.554, 24.519], [1.023, 9.558, 24.524], [4.516, 4.764, 19.142], [2.722, 6.054, 19.01], [2.6, 9.361, 15.759], [2.739, 0.772, 18.808], [4.419, 9.189, 16.961], [5.071, 7.134, 14.656], [1.166, 4.806, 17.002], [9.517, 9.735, 11.526], [5.433, 2.029, 12.887], [2.712, 5.439, 15.781], [10.017, 3.008, 16.384], [9.248, 1.306, 11.822], [0.654, 9.664, 16.909], [7.285, 0.454, 15.469], [5.701, 7.375, 16.816], [1.16, 9.81, 13.4], [4.583, 3.935, 12.516], [7.575, 6.483, 14.912], [8.822, 4.863, 16.546], [9.722, 3.437, 18.685], [9.78, 8.764, 13.262]]}, "run_times": ["melt and quench of 2 cells with the learned potential PET-MAD, 64 runs (164 atoms): 2,056 to 6,137 s each on 4 vCPUs (AMD EPYC, Intel Xeon).", "r²SCAN relaxation, 128 runs (164 atoms): 102 to 1,683 s each on 16 vCPUs (AMD EPYC, Intel Xeon).", "HSE06 single point, 4 runs (164 atoms): 392 to 1,036 s each on 16 vCPUs (AMD EPYC, Intel Xeon)."]}